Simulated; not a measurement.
{"material": "GdSi₂ on InGaP₂(001)", "family": "metallic compounds on III–V and II–VI semiconductors", "design": {"semiconductor": "InGaP2", "face": "(001)", "contact": "GdSi2"}, "name": "GdSi₂ on InGaP₂(001)", "semiconductor": "InGaP2", "semiconductor_face": "(001)", "contact": "GdSi2", "contact_structure": "ThSi₂ type", "contact_space_group": "I4_1/amd", "spin": "none, so any magnetic order is left out", "terminating_element": null, "segregated_element": null, "method": "Periodic cells of alternating semiconductor and contact, each with two interfaces and its own orientation of the contact, which takes the strain. The learned potential PET-MAD chose each cell's endings and arrangement. Our DFT code then relaxed all but the semiconductor's middle in r²SCAN (with that build's own PAW datasets, at 510 eV). That build's own runs of the bulk crystals set its energies and levels against tables of the crystals' lattices, energies of formation and HSE06 band edges. A barrier joins r²SCAN's Fermi level to the bulk's HSE06 band edges through the electrostatic potential in that middle, with spin–orbit coupling in the valence edge. It and the interface energy are means of the cell's two interfaces. The interface energy is against the bulk semiconductor and the strained contact, whose strain energy is the learned potential's, at the chemical potentials given, which are in the middle of any range that is left free, and against the pure element for any added atoms. That with no reservoir has each cell at the potentials that favour it least, of those that the two crystals allow with the difference between the two mixed elements held as given. A relaxation has settled once its forces are under 0.12 eV/Å and the next step promises under 0.03 eV, or once they are under 0.35 eV/Å and two steps have gained under 0.03 eV.", "check_against_measurements": {"summary": "This method failed its comparison with measurements on such contacts. Against 47 published barriers of cleanly laid contacts on III–V crystals, nearly all pure metals and two on an antimony-covered face, it was 0.30 eV off (root mean square), and 0.19 eV too low on average. The difference between two contacts on one crystal was 0.22 eV off, which is worse than the 0.17 eV of predicting none, though the difference between two semiconductors under one metal did beat that. These compounds, the ordered alloys and interface energies are unchecked. So these values are this method's, and aren't known to be a real contact's.", "properties": {}}, "notes": ["the 4f electrons of Gd are held in the core, as for a trivalent atom", "every interface is clean and at 0 K; the search lets the outer 3 to 4 Å of each crystal mix, which for a reactive metal can take up most or all of the contact, as that may be only 11 Å thick", "the search is short and can miss the lowest arrangement, and the barriers have no image lowering or band bending", "the k-mesh is shifted to leave out the zone's centre, so states at a band's very edge aren't sampled; a negative barrier means that the Fermi level lies in the band, and its size is rough", "VASP supplied the band edges' small steps from the k-mesh to the true extrema, and the spin–orbit shift", "the learned potential was given Y in place of Gd", "the two mixed elements' chemical potentials differ as the energies of formation of InP and GaP do, or as nearly as the contact allows", "InGaP₂ is an ordered crystal, which stands for the alloy with equal parts"], "caution": "Some of these results are doubtful; see the notes after them.", "electron_barrier_eV": 0.78, "hole_barrier_eV": 0.96, "hse06_band_gap_eV": 1.73, "interface_energy_J_per_m2": null, "interface_energy_with_no_reservoir_J_per_m2": null, "values_are": "means over the cells", "cells_without_a_result": 0, "barrier_standard_error_eV": 0.27, "barrier_standard_error_is": "from the difference between a cell's two interfaces", "chemical_potentials_against_the_elements_eV": {"In": -0.35, "Ga": -0.64, "P": -0.35, "Gd": -0.9, "Si": -0.45}, "cells": [{"contact_face": "(001)", "contact_strains_percent": [-1.4, -1.4], "area_angstrom2": 64.1, "formula": "Ga16Gd28In16P36Si40", "electron_barrier_eV": 0.77, "hole_barrier_eV": 0.96, "interface_energy_J_per_m2": null, "rough_electron_barriers_at_the_semiconductors_upper_and_lower_faces_from_the_field_in_its_middle_eV": [0.24, 1.31], "k_mesh": [4, 4, 1], "largest_force_eV_per_angstrom": 0.058, "relaxation_settled": true, "thickest_mixed_layer_angstrom": 2.4, "contact_atoms": 68, "contact_atoms_over_3.6_angstrom_from_the_semiconductors": 52, "structure_from_the_learned_potential": {"lattice_angstrom": [[8.004, 0.0, 0.0], [0.0, 8.004, 0.0], [0.085, 1.997, 45.47]], "species": ["Si", "Si", "Si", "Si", "Si", "Si", "Si", "Si", "Gd", "Gd", "Gd", "Gd", "P", "P", "P", "P", "Gd", "In", "Gd", "In", "In", "In", "P", "P", "P", "P", "Ga", "Ga", "Ga", "Ga", "P", "P", "P", "P", "In", "In", "In", "In", "P", "P", "P", "P", "Ga", "Ga", "Ga", "Ga", "P", "P", "P", "P", "In", "In", "In", "In", "P", "P", "P", "P", "Ga", "Ga", "Ga", "Ga", "P", "P", "P", "P", "In", "In", "In", "In", "P", "P", "P", "P", "Ga", "Ga", "Ga", "Ga", "Gd", "Gd", "P", "P", "P", "P", "Gd", "Gd", "Gd", "Gd", "Si", "Si", "Si", "Si", "Si", "Si", "Si", "Si", "Gd", "Gd", "Gd", "Gd", "Si", "Si", "Si", "Si", "Si", "Si", "Si", "Si", "Gd", "Gd", "Gd", "Gd", "Si", "Si", "Si", "Si", "Si", "Si", "Si", "Si", "Gd", "Gd", "Gd", "Gd", "Si", "Si", "Si", "Si", "Si", "Si", "Si", "Si", "Gd", "Gd", "Gd", "Gd"], "cartesian_positions_angstrom": [[5.86, 2.006, -16.035], [5.86, 6.008, -16.035], [2.0, 6.003, -16.007], [2.0, 2.001, -16.007], [-0.059, 2.008, -14.968], [-0.059, 6.01, -14.968], [3.902, 6.01, -14.638], [3.902, 2.007, -14.638], [6.04, 4.009, -13.808], [6.04, 0.007, -13.808], [2.097, 0.007, -13.229], [2.097, 4.009, -13.23], [-0.061, 2.006, -12.738], [-0.061, 6.008, -12.738], [4.479, 4.006, -11.576], [4.479, 0.004, -11.576], [6.021, 2.008, -10.405], [2.815, 2.005, -10.545], [6.021, 6.01, -10.405], [2.814, 6.007, -10.545], [0.6, 0.009, -10.109], [0.6, 4.011, -10.109], [7.876, 6.006, -8.353], [7.876, 2.004, -8.352], [4.146, 2.003, -8.359], [4.147, 6.006, -8.359], [0.015, 0.004, -6.95], [0.014, 4.006, -6.95], [3.991, 8.006, -7.103], [3.99, 4.004, -7.104], [5.976, 0.0, -5.713], [5.976, 4.002, -5.713], [2.03, 8.004, -5.711], [2.03, 4.002, -5.711], [6.003, 6.003, -4.164], [6.003, 2.001, -4.164], [2.001, 6.003, -4.164], [2.001, 2.001, -4.164], [8.004, 6.003, -2.616], [0.0, 2.001, -2.616], [4.002, 6.003, -2.616], [4.002, 2.001, -2.616], [0.0, 0.0, -1.308], [0.0, 4.002, -1.308], [4.002, 8.004, -1.308], [4.002, 4.002, -1.308], [6.003, 0.0, -0.0], [6.003, 4.002, -0.0], [2.001, 8.004, -0.0], [2.001, 4.002, -0.0], [6.003, 6.003, 1.549], [6.003, 2.001, 1.549], [2.001, 6.003, 1.549], [2.001, 2.001, 1.549], [8.004, 6.003, 3.098], [0.0, 2.001, 3.098], [4.002, 6.003, 3.098], [4.002, 2.001, 3.098], [0.0, 0.0, 4.406], [0.0, 4.002, 4.406], [4.002, 8.004, 4.406], [4.002, 4.002, 4.406], [6.004, -0.005, 5.716], [6.004, 3.997, 5.716], [2.001, 7.998, 5.73], [2.001, 3.996, 5.73], [6.0, 1.996, 7.244], [6.0, 5.998, 7.244], [1.997, 1.996, 7.272], [1.998, 5.998, 7.272], [4.011, 5.985, 8.886], [7.989, 1.987, 8.888], [4.011, 1.983, 8.886], [7.989, 5.99, 8.888], [4.77, 7.986, 10.136], [4.77, 3.984, 10.136], [7.229, 3.988, 10.142], [7.229, 7.99, 10.142], [1.998, 1.986, 11.042], [1.998, 5.988, 11.042], [3.667, 7.988, 12.18], [3.667, 3.986, 12.18], [0.335, 3.989, 12.182], [0.335, 7.991, 12.182], [4.032, 5.989, 14.138], [4.032, 1.987, 14.138], [7.969, 1.988, 14.138], [7.969, 5.99, 14.138], [1.999, 7.987, 15.098], [1.999, 3.985, 15.098], [6.0, 3.985, 15.151], [6.0, 7.987, 15.151], [3.99, 7.992, 16.425], [8.017, 3.99, 16.424], [8.017, 7.992, 16.424], [3.99, 3.99, 16.425], [2.008, 5.989, 17.567], [2.008, 1.987, 17.567], [6.008, 5.99, 17.589], [6.008, 1.988, 17.589], [8.013, 3.991, 18.764], [8.013, 7.993, 18.764], [4.003, 3.991, 18.767], [4.003, 7.993, 18.767], [8.025, 5.992, 19.962], [8.025, 1.99, 19.962], [4.014, 5.992, 19.963], [4.014, 1.99, 19.963], [6.016, 3.994, 21.129], [6.016, 7.996, 21.129], [2.01, 3.994, 21.135], [2.01, 7.996, 21.135], [8.014, 5.994, 22.323], [8.014, 1.992, 22.323], [4.016, 5.994, 22.321], [4.016, 1.992, 22.321], [2.011, 2.004, 23.534], [2.011, 6.006, 23.534], [6.019, 2.004, 23.536], [6.019, 6.006, 23.536], [4.015, 4.002, 24.706], [4.015, 8.004, 24.706], [8.017, 4.002, 24.75], [8.017, 8.004, 24.75], [2.046, 2.001, 25.895], [2.046, 6.003, 25.895], [5.994, 2.001, 25.902], [5.995, 6.002, 25.902], [2.027, 4.002, 27.115], [2.027, 8.004, 27.115], [5.993, 4.001, 27.104], [5.993, 8.003, 27.104], [8.024, 2.002, 28.235], [8.024, 6.004, 28.235], [3.998, 2.0, 28.334], [3.998, 6.002, 28.334]]}, "structure_relaxed_in_r2scan": {"lattice_angstrom": [[8.004, 0.0, 0.0], [0.0, 8.004, 0.0], [0.123, 1.995, 45.777]], "species": ["Si", "Si", "Si", "Si", "Si", "Si", "Si", "Si", "Gd", "Gd", "Gd", "Gd", "P", "P", "P", "P", "Gd", "In", "Gd", "In", "In", "In", "P", "P", "P", "P", "Ga", "Ga", "Ga", "Ga", "P", "P", "P", "P", "In", "In", "In", "In", "P", "P", "P", "P", "Ga", "Ga", "Ga", "Ga", "P", "P", "P", "P", "In", "In", "In", "In", "P", "P", "P", "P", "Ga", "Ga", "Ga", "Ga", "P", "P", "P", "P", "In", "In", "In", "In", "P", "P", "P", "P", "Ga", "Ga", "Ga", "Ga", "Gd", "Gd", "P", "P", "P", "P", "Gd", "Gd", "Gd", "Gd", "Si", "Si", "Si", "Si", "Si", "Si", "Si", "Si", "Gd", "Gd", "Gd", "Gd", "Si", "Si", "Si", "Si", "Si", "Si", "Si", "Si", "Gd", "Gd", "Gd", "Gd", "Si", "Si", "Si", "Si", "Si", "Si", "Si", "Si", "Gd", "Gd", "Gd", "Gd", "Si", "Si", "Si", "Si", "Si", "Si", "Si", "Si", "Gd", "Gd", "Gd", "Gd"], "cartesian_positions_angstrom": [[5.835, 2.004, -16.121], [5.835, 6.006, -16.121], [1.979, 6.006, -16.083], [1.979, 2.004, -16.083], [-0.074, 2.006, -14.997], [-0.074, 6.008, -14.997], [3.889, 6.007, -14.703], [3.889, 2.005, -14.703], [6.022, 4.006, -13.903], [6.022, 0.004, -13.903], [2.053, 0.004, -13.253], [2.053, 4.006, -13.253], [-0.084, 2.004, -12.777], [-0.084, 6.006, -12.777], [4.488, 4.006, -11.602], [4.488, 0.004, -11.602], [6.073, 2.005, -10.407], [2.859, 2.004, -10.603], [6.073, 6.006, -10.407], [2.859, 6.006, -10.603], [0.661, 0.003, -10.119], [0.661, 4.005, -10.12], [7.868, 6.003, -8.313], [7.868, 2.001, -8.313], [4.132, 2.002, -8.381], [4.132, 6.004, -8.381], [0.012, 0.0, -6.93], [0.012, 4.002, -6.93], [3.994, 8.005, -7.116], [3.994, 4.003, -7.116], [5.969, 0.0, -5.703], [5.969, 4.002, -5.703], [2.038, 8.004, -5.702], [2.038, 4.002, -5.702], [6.003, 6.003, -4.164], [6.003, 2.001, -4.164], [2.001, 6.003, -4.164], [2.001, 2.001, -4.164], [8.004, 6.003, -2.616], [0.0, 2.001, -2.616], [4.002, 6.003, -2.616], [4.002, 2.001, -2.616], [0.0, 0.0, -1.308], [0.0, 4.002, -1.308], [4.002, 8.004, -1.308], [4.002, 4.002, -1.308], [6.003, 0.0, 0.0], [6.003, 4.002, 0.0], [2.001, 8.004, 0.0], [2.001, 4.002, 0.0], [6.003, 6.003, 1.549], [6.003, 2.001, 1.549], [2.001, 6.003, 1.549], [2.001, 2.001, 1.549], [8.004, 6.003, 3.098], [0.0, 2.001, 3.098], [4.002, 6.003, 3.098], [4.002, 2.001, 3.098], [0.0, 0.0, 4.406], [0.0, 4.002, 4.406], [4.002, 8.004, 4.406], [4.002, 4.002, 4.406], [6.002, -0.003, 5.691], [6.002, 3.999, 5.691], [2.002, 8.002, 5.724], [2.002, 4.0, 5.724], [6.001, 1.997, 7.203], [6.001, 5.999, 7.203], [2.001, 1.999, 7.267], [2.001, 6.001, 7.267], [4.036, 5.996, 8.83], [7.969, 1.994, 8.825], [4.036, 1.994, 8.83], [7.969, 5.996, 8.825], [4.774, 7.997, 10.056], [4.774, 3.995, 10.056], [7.234, 3.995, 10.05], [7.234, 7.997, 10.05], [1.999, 1.992, 10.96], [1.999, 5.994, 10.96], [3.686, 7.995, 12.111], [3.686, 3.993, 12.111], [0.323, 3.993, 12.097], [0.323, 7.995, 12.097], [4.044, 5.993, 14.106], [4.044, 1.991, 14.106], [7.962, 1.991, 14.095], [7.962, 5.993, 14.095], [1.992, 7.994, 15.078], [1.992, 3.992, 15.078], [6.012, 3.992, 15.15], [6.012, 7.994, 15.15], [3.98, 7.994, 16.406], [8.028, 3.992, 16.414], [8.028, 7.994, 16.414], [3.98, 3.992, 16.406], [2.007, 5.993, 17.585], [2.007, 1.991, 17.585], [6.005, 5.993, 17.605], [6.005, 1.991, 17.605], [8.003, 3.993, 18.755], [8.003, 7.995, 18.755], [4.004, 3.993, 18.754], [4.004, 7.995, 18.754], [8.01, 5.994, 20.009], [8.01, 1.992, 20.009], [4.01, 5.994, 20.005], [4.01, 1.992, 20.005], [5.994, 3.995, 21.212], [5.994, 7.997, 21.212], [2.022, 3.994, 21.176], [2.022, 7.996, 21.176], [8.004, 5.996, 22.394], [8.004, 1.994, 22.394], [4.008, 5.997, 22.41], [4.008, 1.994, 22.41], [2.003, 1.997, 23.687], [2.003, 5.999, 23.687], [6.008, 1.997, 23.703], [6.008, 5.999, 23.703], [4.013, 3.999, 24.905], [4.013, 8.001, 24.905], [8.011, 3.998, 24.883], [8.011, 8.0, 24.883], [2.027, 1.998, 26.08], [2.027, 6.0, 26.08], [5.988, 1.999, 26.096], [5.988, 6.001, 26.096], [2.024, 3.999, 27.349], [2.024, 8.001, 27.349], [6.016, 4.0, 27.321], [6.016, 8.002, 27.321], [8.038, 1.999, 28.469], [8.038, 6.001, 28.469], [4.016, 1.999, 28.544], [4.016, 6.001, 28.544]]}}, {"contact_face": "(001)", "contact_strains_percent": [-1.4, -1.4], "area_angstrom2": 80.1, "formula": "Ga20Gd29In20P45Si40", "electron_barrier_eV": 0.78, "hole_barrier_eV": 0.95, "interface_energy_J_per_m2": null, "k_mesh": [4, 4, 1], "largest_force_eV_per_angstrom": 0.046, "relaxation_settled": true, "thickest_mixed_layer_angstrom": 1.8, "contact_atoms": 69, "contact_atoms_over_3.6_angstrom_from_the_semiconductors": 49, "structure_from_the_learned_potential": {"lattice_angstrom": [[4.002, 8.004, 0.0], [-8.004, 4.002, 0.0], [2.465, 0.494, 41.703]], "species": ["Si", "Si", "Si", "Si", "Si", "Si", "Si", "Si", "Si", "Si", "Gd", "Gd", "Gd", "Gd", "Gd", "In", "P", "P", "Gd", "P", "P", "P", "Gd", "In", "In", "In", "In", "P", "P", "P", "P", "P", "Ga", "Ga", "Ga", "Ga", "Ga", "P", "P", "P", "P", "P", "In", "In", "In", "In", "In", "P", "P", "P", "P", "P", "Ga", "Ga", "Ga", "Ga", "Ga", "P", "P", "P", "P", "P", "In", "In", "In", "In", "In", "P", "P", "P", "P", "P", "Ga", "Ga", "Ga", "Ga", "Ga", "P", "P", "P", "P", "P", "In", "In", "In", "In", "In", "P", "P", "P", "P", "P", "Ga", "Ga", "Ga", "Ga", "Gd", "P", "P", "P", "P", "Gd", "P", "Ga", "Gd", "Gd", "Gd", "Gd", "Gd", "Si", "Si", "Si", "Si", "Si", "Si", "Si", "Si", "Si", "Si", "Gd", "Gd", "Gd", "Gd", "Gd", "Si", "Si", "Si", "Si", "Si", "Si", "Si", "Si", "Si", "Si", "Gd", "Gd", "Gd", "Gd", "Gd", "Si", "Si", "Si", "Si", "Si", "Si", "Si", "Si", "Si", "Si", "Gd", "Gd", "Gd", "Gd", "Gd"], "cartesian_positions_angstrom": [[0.61, 2.067, -16.175], [-4.937, 2.76, -16.07], [-4.188, 8.422, -16.072], [1.356, 7.626, -16.008], [-1.8, 5.227, -15.956], [-1.025, 0.907, -14.887], [-2.535, 9.569, -14.809], [-5.818, 7.243, -14.832], [-3.396, 3.961, -14.709], [-0.183, 6.375, -14.584], [-6.274, 4.415, -14.071], [-0.538, 3.558, -13.828], [2.81, 6.187, -13.816], [-3.143, 6.869, -13.688], [0.194, 9.129, -13.649], [-4.108, 4.026, -12.022], [-5.842, 8.22, -11.937], [-7.641, 3.848, -11.708], [0.086, 6.118, -11.657], [-1.809, 8.055, -11.525], [2.172, 7.979, -11.378], [-1.703, 4.023, -11.264], [-6.203, 5.974, -10.479], [-2.055, 10.204, -10.18], [2.293, 5.755, -9.705], [-1.958, 1.985, -9.705], [-2.211, 6.164, -9.699], [0.03, 6.008, -8.397], [-0.098, 10.048, -8.41], [-4.277, 6.027, -8.383], [0.126, 1.99, -8.313], [-3.788, 9.986, -8.227], [-4.026, 4.025, -7.059], [-3.992, 7.961, -6.974], [0.02, 0.026, -6.981], [-0.016, 3.994, -7.034], [0.007, 8.034, -7.074], [-5.987, 4.002, -5.696], [1.985, 4.011, -5.714], [1.993, 8.01, -5.732], [-2.023, 4.01, -5.741], [-1.97, 7.981, -5.72], [-2.001, 10.005, -4.164], [-6.003, 6.003, -4.164], [2.001, 6.003, -4.164], [-2.001, 2.001, -4.164], [-2.001, 6.003, -4.164], [0.0, 10.005, -2.616], [-4.002, 6.003, -2.616], [-4.002, 10.005, -2.616], [0.0, 2.001, -2.616], [0.0, 6.003, -2.616], [-4.002, 4.002, -1.308], [-4.002, 8.004, -1.308], [0.0, 0.0, -1.308], [0.0, 4.002, -1.308], [0.0, 8.004, -1.308], [-6.003, 4.002, -0.0], [2.001, 4.002, -0.0], [2.001, 8.004, -0.0], [-2.001, 4.002, -0.0], [-2.001, 8.004, -0.0], [-2.001, 10.005, 1.549], [-6.003, 6.003, 1.549], [2.001, 6.003, 1.549], [-2.001, 2.001, 1.549], [-2.001, 6.003, 1.549], [0.0, 10.005, 3.098], [-4.002, 6.003, 3.098], [-4.002, 10.005, 3.098], [0.0, 2.001, 3.098], [0.0, 6.003, 3.098], [-4.002, 4.002, 4.406], [-4.002, 8.004, 4.406], [0.0, 0.0, 4.406], [0.0, 4.002, 4.406], [0.0, 8.004, 4.406], [-6.001, 3.999, 5.726], [1.991, 3.968, 5.722], [2.008, 7.998, 5.715], [-1.995, 3.969, 5.711], [-2.002, 8.058, 5.703], [-1.992, 6.022, 7.163], [2.061, 5.983, 7.239], [-6.099, 5.977, 7.299], [-1.981, 1.979, 7.291], [-2.015, 10.033, 7.316], [0.004, 5.997, 8.686], [-3.985, 6.112, 8.731], [-3.987, 2.065, 8.854], [-4.007, 9.91, 8.886], [-0.051, 1.824, 8.908], [-3.98, 4.253, 10.049], [0.036, 7.822, 10.051], [-3.759, 7.95, 10.221], [3.813, 7.848, 10.242], [0.028, 4.0, 10.582], [-6.069, 3.924, 11.468], [-1.846, 8.005, 11.591], [-5.502, 7.93, 11.744], [1.834, 7.904, 11.688], [-4.033, 2.027, 11.778], [-2.33, 4.171, 11.861], [-6.715, 5.944, 12.394], [-1.34, 1.78, 13.805], [-2.939, 10.382, 13.775], [-0.46, 7.202, 13.898], [-3.809, 5.01, 13.988], [1.885, 4.156, 14.289], [-4.15, 2.075, 14.744], [-0.958, 4.508, 14.923], [2.383, 6.923, 14.918], [-6.617, 5.291, 14.907], [-3.289, 7.724, 15.001], [-5.369, 3.653, 16.106], [1.105, 8.52, 16.115], [-2.106, 6.109, 16.239], [0.197, 2.891, 16.244], [-4.448, 9.361, 16.294], [-1.675, 8.916, 17.326], [-4.932, 6.496, 17.382], [-0.127, 0.115, 17.381], [0.697, 5.726, 17.397], [-2.577, 3.292, 17.288], [-4.488, 9.319, 18.607], [0.267, 2.915, 18.563], [1.08, 8.534, 18.488], [-2.107, 6.103, 18.572], [-5.324, 3.701, 18.479], [-2.875, 10.53, 19.767], [1.887, 4.104, 19.754], [-1.351, 1.723, 19.741], [-0.489, 7.321, 19.74], [-3.733, 4.886, 19.727], [2.296, 6.931, 20.93], [-0.917, 4.52, 20.941], [-4.118, 2.099, 20.917], [-3.292, 7.712, 20.93], [-6.531, 5.315, 20.909], [-2.919, 10.527, 22.125], [1.886, 4.17, 22.102], [-1.313, 1.701, 22.102], [-0.486, 7.304, 22.111], [-3.71, 4.894, 22.084], [-4.93, 6.517, 23.221], [-0.144, 0.104, 23.337], [0.688, 5.719, 23.373], [-2.523, 3.293, 23.302], [-1.714, 8.898, 23.29], [-2.109, 6.106, 24.474], [-5.326, 3.703, 24.464], [-4.533, 9.355, 24.529], [0.274, 2.92, 24.443], [1.082, 8.479, 24.546]]}, "structure_relaxed_in_r2scan": {"lattice_angstrom": [[4.002, 8.004, 0.0], [-8.004, 4.002, 0.0], [2.48, 0.504, 41.829]], "species": ["Si", "Si", "Si", "Si", "Si", "Si", "Si", "Si", "Si", "Si", "Gd", "Gd", "Gd", "Gd", "Gd", "In", "P", "P", "Gd", "P", "P", "P", "Gd", "In", "In", "In", "In", "P", "P", "P", "P", "P", "Ga", "Ga", "Ga", "Ga", "Ga", "P", "P", "P", "P", "P", "In", "In", "In", "In", "In", "P", "P", "P", "P", "P", "Ga", "Ga", "Ga", "Ga", "Ga", "P", "P", "P", "P", "P", "In", "In", "In", "In", "In", "P", "P", "P", "P", "P", "Ga", "Ga", "Ga", "Ga", "Ga", "P", "P", "P", "P", "P", "In", "In", "In", "In", "In", "P", "P", "P", "P", "P", "Ga", "Ga", "Ga", "Ga", "Gd", "P", "P", "P", "P", "Gd", "P", "Ga", "Gd", "Gd", "Gd", "Gd", "Gd", "Si", "Si", "Si", "Si", "Si", "Si", "Si", "Si", "Si", "Si", "Gd", "Gd", "Gd", "Gd", "Gd", "Si", "Si", "Si", "Si", "Si", "Si", "Si", "Si", "Si", "Si", "Gd", "Gd", "Gd", "Gd", "Gd", "Si", "Si", "Si", "Si", "Si", "Si", "Si", "Si", "Si", "Si", "Gd", "Gd", "Gd", "Gd", "Gd"], "cartesian_positions_angstrom": [[0.57, 2.05, -16.198], [-4.916, 2.805, -16.122], [-4.22, 8.434, -16.14], [1.318, 7.601, -16.035], [-1.838, 5.213, -15.974], [-1.05, 0.878, -14.927], [-2.555, 9.606, -14.933], [-5.837, 7.246, -14.9], [-3.402, 3.968, -14.703], [-0.223, 6.345, -14.651], [-6.268, 4.433, -14.117], [-0.563, 3.521, -13.825], [2.784, 6.161, -13.857], [-3.154, 6.904, -13.756], [0.149, 9.135, -13.745], [-4.097, 4.048, -12.012], [-5.842, 8.229, -11.909], [-7.706, 3.849, -11.766], [0.044, 6.124, -11.683], [-1.848, 8.066, -11.507], [2.135, 8.025, -11.393], [-1.702, 4.018, -11.204], [-6.208, 5.934, -10.484], [-1.978, 10.275, -10.221], [2.302, 5.815, -9.733], [-1.955, 1.976, -9.67], [-2.211, 6.183, -9.672], [0.045, 6.014, -8.388], [-0.09, 10.028, -8.372], [-4.277, 6.013, -8.361], [0.134, 1.972, -8.28], [-3.759, 9.993, -8.263], [-4.014, 4.007, -7.047], [-3.998, 7.976, -6.997], [0.021, -0.002, -6.977], [-0.005, 3.999, -7.035], [0.013, 8.024, -7.057], [-5.983, 4.0, -5.688], [1.994, 4.014, -5.71], [1.999, 8.005, -5.716], [-2.011, 4.011, -5.734], [-1.982, 7.984, -5.718], [-2.001, 10.005, -4.164], [-6.003, 6.003, -4.164], [2.001, 6.003, -4.164], [-2.001, 2.001, -4.164], [-2.001, 6.003, -4.164], [0.0, 10.005, -2.616], [-4.002, 6.003, -2.616], [-4.002, 10.005, -2.616], [0.0, 2.001, -2.616], [0.0, 6.003, -2.616], [-4.002, 4.002, -1.308], [-4.002, 8.004, -1.308], [0.0, 0.0, -1.308], [0.0, 4.002, -1.308], [0.0, 8.004, -1.308], [-6.003, 4.002, 0.0], [2.001, 4.002, 0.0], [2.001, 8.004, 0.0], [-2.001, 4.002, 0.0], [-2.001, 8.004, 0.0], [-2.001, 10.005, 1.549], [-6.003, 6.003, 1.549], [2.001, 6.003, 1.549], [-2.001, 2.001, 1.549], [-2.001, 6.003, 1.549], [0.0, 10.005, 3.098], [-4.002, 6.003, 3.098], [-4.002, 10.005, 3.098], [0.0, 2.001, 3.098], [0.0, 6.003, 3.098], [-4.002, 4.002, 4.406], [-4.002, 8.004, 4.406], [0.0, 0.0, 4.406], [0.0, 4.002, 4.406], [0.0, 8.004, 4.406], [-6.005, 3.997, 5.725], [1.995, 3.948, 5.705], [2.014, 8.005, 5.712], [-1.996, 3.953, 5.695], [-2.005, 8.047, 5.695], [-2.001, 5.999, 7.139], [2.08, 5.963, 7.201], [-6.097, 5.974, 7.311], [-1.959, 1.982, 7.304], [-2.013, 10.018, 7.303], [0.017, 5.963, 8.623], [-3.969, 6.074, 8.715], [-3.99, 2.034, 8.821], [-4.009, 9.874, 8.86], [-0.038, 1.871, 8.939], [-4.0, 4.192, 10.024], [0.069, 7.784, 9.991], [-3.722, 7.909, 10.192], [3.812, 7.829, 10.187], [0.073, 4.087, 10.635], [-6.1, 3.84, 11.405], [-1.799, 7.857, 11.524], [-5.437, 7.71, 11.744], [1.862, 7.834, 11.626], [-4.045, 1.964, 11.794], [-2.347, 4.086, 11.824], [-6.774, 5.828, 12.391], [-1.348, 1.818, 13.891], [-2.969, 10.54, 13.886], [-0.497, 7.258, 13.961], [-3.787, 5.076, 13.962], [1.879, 4.193, 14.263], [-4.171, 2.132, 14.775], [-0.949, 4.556, 14.986], [2.318, 6.976, 15.018], [-6.593, 5.338, 14.986], [-3.312, 7.788, 15.006], [-5.341, 3.708, 16.126], [1.049, 8.594, 16.151], [-2.139, 6.154, 16.235], [0.207, 2.929, 16.262], [-4.485, 9.387, 16.308], [-1.706, 8.959, 17.346], [-4.941, 6.536, 17.407], [-0.138, 0.15, 17.439], [0.67, 5.756, 17.454], [-2.566, 3.336, 17.338], [-4.517, 9.341, 18.648], [0.254, 2.952, 18.604], [1.065, 8.559, 18.527], [-2.125, 6.153, 18.592], [-5.332, 3.743, 18.506], [-2.881, 10.562, 19.788], [1.869, 4.13, 19.819], [-1.366, 1.738, 19.775], [-0.517, 7.37, 19.777], [-3.746, 4.93, 19.762], [2.276, 6.958, 21.009], [-0.935, 4.543, 20.999], [-4.117, 2.13, 20.925], [-3.315, 7.737, 20.981], [-6.53, 5.344, 20.956], [-2.949, 10.551, 22.161], [1.855, 4.185, 22.185], [-1.31, 1.716, 22.169], [-0.499, 7.3, 22.166], [-3.718, 4.919, 22.13], [-4.927, 6.537, 23.301], [-0.129, 0.13, 23.418], [0.673, 5.739, 23.466], [-2.53, 3.315, 23.352], [-1.726, 8.928, 23.322], [-2.117, 6.12, 24.554], [-5.332, 3.727, 24.508], [-4.552, 9.362, 24.596], [0.274, 2.935, 24.528], [1.078, 8.502, 24.567]]}}], "notes_on_the_results": {"why_null": "Values of interface_energy_J_per_m2 and interface_energy_with_no_reservoir_J_per_m2 that aren't known to be sound are left out.", "notes": ["in cells 1 and 2 the two interfaces together are rich in the semiconductor's anions, as the search could choose among a face's endings and add atoms; a real contact with fewer to draw on could have another barrier", "in all of its cells the two crystals have mixed, so the interface isn't abrupt: the barrier there is that of the mixed layer found, and not of the contact's own crystal and face, and the interface energy includes the heat of that reaction, as far as this thin cell and short search let it go", "the search could add or remove atoms at the chemical potentials given, as if from a reservoir", "along (001) this ordered alloy is a stack of pure planes, and the search tried only three of each face's four endings, so which parent compound's layer meets the contact, and a surplus of up to a plane, may come from that limit or from only a slight preference"]}, "run_times": ["structure search with the learned potential PET-MAD, 2 runs (136 to 154 atoms): 790 to 808 s each on 16 vCPUs (AMD EPYC).", "r²SCAN relaxation of a contact's cell in our DFT code, 2 runs (136 to 154 atoms): 103 to 261 s each on 16 vCPUs (AMD EPYC, Intel Xeon).", "r²SCAN single point of a contact's cell in our DFT code, 2 runs (136 to 154 atoms): 36 to 89 s each on 32 vCPUs (AMD EPYC).", "r²SCAN single point of the bulk semiconductor in our DFT code (4 atoms): 9 s on 16 vCPUs (Intel Xeon).", "r²SCAN single points of the bulk references in our DFT code, 3 runs (2 to 6 atoms): 4 to 21 s each on 8 vCPUs (AMD EPYC, Intel Xeon).", "r²SCAN single points of the bulk references in our DFT code, 4 runs (1 to 4 atoms): 4 to 6 s each on 16 vCPUs (AMD EPYC)."]}